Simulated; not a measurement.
{"formula": "LaNiO2", "space_group": "P4/mmm", "property": "the elastic constants, and the bulk, shear and Young's moduli", "method": {"name": "small strains, starting from the crystal as relaxed in RPBE", "program": "our DFT code", "run_in": "RPBE", "as_run": ["Our DFT code strained the relaxed crystal, in RPBE."], "in_general": "The cell is strained slightly along each independent direction, its atoms are relaxed, and the elastic constants are read from the stresses, in the ground state's own method and magnetic order. The moduli are Hill's means for a dense polycrystal at 0 K. They say how a perfect crystal gives at first, and nothing of when it yields or breaks. Our DFT code, VASP or ABINIT gives the forces and stresses, and our own scripts fit the constants to them. Outside our DFT code they also relax the atoms, and they correct VASP's stress for its cutoff.", "caveats": ["The ground state's runs didn't search the filling of the open d or f shell, so a state of lower energy, perhaps with a gap, may have been missed."]}, "notes": ["Our DFT code strained the relaxed crystal, in RPBE."], "structure": {"cell": {"a": 4.003, "c": 3.413}, "sites": [["La", "1a", 0, 0, 0], ["Ni", "1d", 0.5, 0.5, 0.5], ["O", "2e", 0, 0.5, 0.5]], "relaxed_in": "RPBE", "starting_structure": "a calculated one from the Materials Project"}, "values": {"bulk_modulus_in_GPa": 133, "shear_modulus_in_GPa": 56, "Young's_modulus_in_GPa": 147}, "notes_on_the_results": {"notes": ["Elastic constants in GPa (atoms relaxed under strains of about 2%, x along a and y in the plane of a and b): C₁₁ = 259, C₁₂ = 120, C₁₃ = 58.3, C₃₃ = 225, C₄₄ = 32.6, C₆₆ = 74.4.", "A polycrystal, by Hill's mean: bulk modulus 133 GPa, shear modulus 56.0 GPa, Young's modulus 147 GPa, Poisson's ratio 0.32."]}, "run_times": {"this_calculation": ["Our DFT code, RPBE relaxation in a fixed cell for the elastic constants, 5 runs (8 atoms, 13×13×13 k-mesh, spin-polarised, 1 step): 21 to 43 s each on 16 vCPUs, summing to 2.5 min."]}}